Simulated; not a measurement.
{"formula": "Rh6ZnIn5", "space_group": "Cmmm", "property": "electric field gradients and quadrupole couplings", "method": {"name": "r²SCAN", "program": "dft", "known_error": "In our tests on 74 crystals, 83 quadrupole couplings of various elements lay typically 10% from the measured ones, and within 25% four times in five, though small ones can be far off."}, "notes": ["The gradients are for atoms at rest. Vzz is the tensor's principal value of largest size. A coupling is the size of eQVzz/h, for the isotope's tabulated quadrupole moment Q (Stone, IAEA, INDC(NDS)-0833, 2021). A site's number counts its element's sites in the structure's order.", "Spin–orbit coupling is left out, which can move the gradients at and beside In. In our tests it moved some heavy elements' by next to nothing, and Bi's in Bi₂Se₃ by over half."], "caution": "Some of these results are doubtful; see the notes after them.", "structure": {"cell": {"a": 4.483, "b": 13.445, "c": 6.343}, "sites": [["Rh", "4k", 0, 0, 0.2459], ["Rh", "8n", 0, 0.3354, 0.2463], ["Zn", "2b", 0.5, 0, 0], ["In", "2c", 0.5, 0, 0.5], ["In", "4i", 0, 0.1644, 0], ["In", "4j", 0, 0.1673, 0.5]], "relaxed_in": "r²SCAN", "starting_structure": "a calculated one from the Alexandria database"}, "values": {"sites": {"Rh1": {"Vzz_1e21_V_per_m2": -0.58, "asymmetry": 0.26}, "Rh2": {"Vzz_1e21_V_per_m2": -0.5, "asymmetry": 0.04}, "Zn": {"Vzz_1e21_V_per_m2": 0.3, "asymmetry": 0.82, "isotope": "67Zn", "quadrupole_coupling_size_MHz": 0.877, "highest_NQR_line_MHz": 0.239}, "In1": {"Vzz_1e21_V_per_m2": 0.97, "asymmetry": 0.32, "Vzz_axis": "along a", "isotope": "115In", "quadrupole_coupling_size_MHz": 18.2, "highest_NQR_line_MHz": 3.0}, "In2": {"Vzz_1e21_V_per_m2": -0.6, "asymmetry": 0.08, "Vzz_axis": "along a", "isotope": "115In", "quadrupole_coupling_size_MHz": 11.1, "highest_NQR_line_MHz": 1.85}, "In3": {"Vzz_1e21_V_per_m2": -0.36, "asymmetry": 0.23, "Vzz_axis": "along a", "isotope": "115In", "quadrupole_coupling_size_MHz": 6.75, "highest_NQR_line_MHz": 1.12}}}, "ground_state": {"method": "r²SCAN", "program": "dft", "energy_above_hull_meV_per_atom": 0, "magnetic_order": "none"}, "notes_on_the_results": {"notes": ["At In2, a coarser mesh of k-points changes the gradient by 7%.", "At In3, a coarser mesh of k-points changes the gradient by 9%.", "By Löwdin's projections, In1's p orbital along the axis of Vzz holds 0.70 electrons, and the two across it 0.75 each on average; In2's p orbital along the axis of Vzz holds 0.76 electrons, and the two across it 0.72 each on average; In3's p orbital along the axis of Vzz holds 0.71 electrons, and the two across it 0.71 each on average. These counts move charge from anions to cations, so they compare only between sites with like neighbours, and to about 0.03 electron. In our tests an imbalance of under 0.2 electron followed the gradient poorly.", "At Rh1, Rh2 and Zn, a coarser mesh of k-points may change the gradient by up to a quarter, or by 0.04 × 10²¹ V/m² where it is small.", "Where the asymmetry is near 1, Vzz's sign and axis say little."]}, "run_times": {"this_property": ["r²SCAN single point with electric field gradients, 2 runs (12 atoms): 8 s (480 k-points) and 19 s (960 k-points) on 16 vCPUs (AMD EPYC).", "r²SCAN single point (12 atoms, 480 k-points): 16 s on 16 vCPUs (AMD EPYC).", "Together these used 11 vCPU-minutes."]}}